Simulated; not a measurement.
{"formula": "Na2CuMnO4", "space_group": "P2/m", "property": "magnetic ground state among collinear orders", "method": {"name": "r²SCAN+U (U = 1.7 eV on Mn)", "program": "dft", "known_error": "On oxides and halides with a U in our tests, it told rightly whether a magnet has a net moment or is an antiferromagnet in 158 of 184, missed measured ordered moments by 0.3 μB on average, and gave an order to 10 of 11 that really have none. Its competing phases and elements may have used any of our builds. Put on one zero, their energies agreed within 0.13 meV per atom in nine of ten, but about one magnetic run in fifty ended in another state."}, "notes": ["The moments are spins alone, and a site's is that within a sphere whose radius is about 0.4 of its atom's shortest bond.", "A label such as O1 counts that element's sites, in the structure's order.", "r²SCAN binds monovalent Cu in oxides too weakly against divalent Cu and the metal, by about 0.1 eV for each Cu atom in our test against measurement. So it makes Cu₂O unstable against CuO and Cu, though the real one is stable.", "In our tests on oxides, the gap in r²SCAN with a U missed measured ones by 0.5 eV on average, and was about as often too wide as too narrow."], "caution": "Some of these results are doubtful; see the notes after them.", "structure": {"cell": {"a": 5.882, "b": 2.801, "c": 5.974, "beta": 116.74}, "sites": [["Na", "1a", 0, 0, 0], ["Na", "1f", 0, 0.5, 0.5], ["Cu", "1e", 0.5, 0.5, 0], ["Mn", "1g", 0.5, 0, 0.5], ["O", "2m", 0.3079, 0, 0.8032], ["O", "2n", 0.2723, 0.5, 0.3153]], "relaxed_in": "r²SCAN+U (U = 1.7 eV on Mn)", "starting_structure": "a calculated one from the Alexandria database"}, "values": {"magnetic_order": "antiferromagnetic", "kind_of_order_is_decided_in_this_method": true, "net_moment_μB_per_formula_unit": 0.0, "site_moments_μB": {"Mn": [3.27, -3.27], "O1": [0.04, -0.04]}, "list_of_orders": [{"order": "spins opposed in all of the Mn–Mn pairs at 2.81 Å, none at 5.89 Å and all at 5.98 Å", "energy_meV_per_magnetic_atom": -48}, {"order": "the ground state's order (spins opposed in all of the Mn–Mn pairs at 2.81 Å, all at 5.89 Å and all at 5.98 Å)", "energy_meV_per_magnetic_atom": -48}, {"order": "spins opposed in all of the Mn–Mn pairs at 2.81 Å, all at 5.89 Å and none at 5.98 Å", "energy_meV_per_magnetic_atom": -47}, {"order": "spins opposed in all of the Mn–Mn pairs at 2.81 Å, none at 5.89 Å and none at 5.98 Å", "energy_meV_per_magnetic_atom": -46}, {"order": "parallel spins", "energy_meV_per_magnetic_atom": 0}]}, "ground_state": {"method": "r²SCAN+U", "program": "dft", "energy_above_hull_meV_per_atom": 42}, "notes_on_the_results": {"notes": ["By their coarse meshes of k-points, the list's energies can be several meV off.", "Spins are opposed in all of the Mn–Mn pairs at 2.80 Å. The spins form alternating (1 1 −1) layers, 2.4 Å apart.", "This is the lowest state found from nine collinear starts. The list's distances and energies, per Mn, are from rougher runs with fewer k-points, on the structure relaxed from parallel spins. With the two compared states relaxed and with the full k-points, this state lies 48 meV per Mn below parallel spins. The list leaves out further states, from −26 up.", "The electrons with a U may settle in several states, and this is the lowest that a search found in this cell."]}}